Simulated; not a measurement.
{"formula": "Cs4HoY3Se8", "space_group": "R-3m", "property": "relaxed structure and formation energy", "method": {"name": "r²SCAN+rVV10", "program": "our DFT code"}, "notes": ["A learned potential took the relaxation's first steps, and DFT finished it. No distortion of lower symmetry was looked for, except any that an order of spins or orbitals brings, so the crystal may be unstable against one.", "The hull is built from a list of measured and predicted phases of these elements, in the same method. Most of those were relaxed by a learned potential and then loosely by DFT, which in a few left the potential's cell as it was.", "A label such as Cs1 counts that element's sites, in the structure's order.", "The formation energy is relative to bcc Cs, hcp Ho (taken without spin, though weak 5d moments would lower that metal by about 20 meV per atom in r²SCAN with 4f frozen), hcp Y (ferromagnetic in r²SCAN+rVV10, unlike the real metal; the moments lower that metal by about 40 meV per Y atom) and trigonal Se.", "Our list of phases has no other structure of this formula, so none was compared.", "Ho is calculated as trivalent, with its 4f electrons held in the core, so their moment and levels are left out. Its PAW file is pslibrary's, regenerated with an added f projector that was set by agreement with VASP.", "Holding 4f in the core leaves false steps in formation energy from one lanthanide to the next. The energy above the hull mostly cancels these steps. A frozen 4f shell overstates the lanthanides' contraction. In our r²SCAN tests against measured cells, insulators' volumes were typically 2% too large with Pr or Nd and 1 to 2% too small with Dy to Tm, against 0.5% too large with Y, La or Lu.", "The gap in r²SCAN+rVV10 is usually too narrow, but the 4f levels that are left out, above all Pr's and Tb's, can really lie inside a wide gap, and make the real one narrower still."], "caution": "Some of these results are doubtful; see the notes after them.", "structure": {"cell": {"a": 8.412, "c": 24.939}, "sites": [["Cs", "3a", 0, 0, 0], ["Cs", "9e", 0.5, 0, 0], ["Ho", "3b", 0, 0, 0.5], ["Y", "9d", 0.5, 0, 0.5], ["Se", "6c", 0, 0, 0.229], ["Se", "18h", 0.1658, 0.8342, 0.5622]], "relaxed_in": "r²SCAN+rVV10", "before_relaxation": {"source": "a calculated one from the Alexandria database", "space_group": "R-3m", "cell": {"a": 8.53, "c": 25.118}, "sites": [["Cs", "3a", 0, 0, 0], ["Cs", "9e", 0.5, 0, 0], ["Ho", "3b", 0, 0, 0.5], ["Y", "9d", 0.5, 0, 0.5], ["Se", "6c", 0, 0, 0.2287], ["Se", "18h", 0.166, 0.834, 0.5618]]}}, "values": {"formation_energy_eV_per_atom": -2.043, "energy_above_hull_meV_per_atom": 1, "band_gap_eV": 2.12, "density_g_per_cm3": 5.2, "volume_Å3_per_atom": 31.84, "magnetic_order_without_4f_moments": "none", "dimensions_of_bonding": 3, "is_polar": false, "nearest_neighbours_Å": {"Ho–Se": 2.87, "Y–Se": 2.88, "Cs–Se": 3.56}, "neighbours": {"Cs1": "6 Se at 3.57 Å", "Cs2": "6 Se at 3.56 Å", "Ho": "6 Se at 2.87 Å [HoSe₆ octahedron, angles 86 to 94°]", "Y": "6 Se (2 at 2.88 and 4 at 2.89 Å) [YSe₆ octahedron, angles 86 to 94°]", "Se1": "3 Y at 2.88 Å and 3 Cs at 3.56 Å", "Se2": "1 Ho at 2.87 Å, 2 Y at 2.89 Å and 3 Cs (2 at 3.56 and 1 at 3.57 Å)"}, "lowest_mixture_of_other_formulas": [{"formula": "CsYSe2", "space_group": "R-3m", "share_of_atoms": 0.75, "formation_energy_eV_per_atom": -2.045, "structure_is_by_analogy": true}, {"formula": "CsHoSe2", "space_group": "P6_3/mmc", "share_of_atoms": 0.25, "formation_energy_eV_per_atom": -2.042, "structure_is_by_analogy": true}], "energy_above_that_mixture_meV_per_atom": 1}, "notes_on_the_results": {"notes": ["Through its 6 Se, Ho shares edges with 6 Y. Through its 6 Se, Y shares edges with 2 Ho and 4 Y. That count leaves out Cs.", "No moments survive from a start with parallel spins.", "Whether the band gap is direct is left open, since the calculated cell is nearly 4 copies of a smaller one, whose bands it folds together."], "on_the_method": {"known_error": "On compounds with a large volume per atom in our tests, it missed measured formation enthalpies by 0.06 eV per atom and volumes by 1.7% on average. Its competing phases and elements may have used any of our builds. Put on one zero, their energies agreed within 0.13 meV per atom in nine of ten, but about one magnetic run in fifty ended in another state."}}, "run_times": {"relaxation_and_ground_state": ["The learned potential PET-OMat, first guess at the structure, which DFT may not use (16 atoms): 7 s on 4 vCPUs (Intel Xeon).", "Our DFT code, r²SCAN+rVV10 single point (16 atoms, 25 k-points, spin-polarised): 33 s on 4 vCPUs (Intel Xeon).", "Our DFT code, r²SCAN+rVV10 single point (16 atoms, 108 k-points): 33 s on 16 vCPUs (Intel Xeon).", "Our DFT code, r²SCAN+rVV10 relaxation (16 atoms, 25 k-points, 4 steps): 10 s on 16 vCPUs (Intel Xeon).", "Our DFT code, r²SCAN+rVV10 single point with band energies (16 atoms, 25 k-points, bands at 28 k-points): 17 s on 16 vCPUs (Intel Xeon).", "Our DFT code, r²SCAN+rVV10 single point with band energies (16 atoms, 25 k-points, bands at 3 k-points): 35 s on 4 vCPUs (Intel Xeon).", "Together these used 21 vCPU-minutes."]}}